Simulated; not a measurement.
{"formula": "LaRh", "space_group": "Cmcm", "property": "relaxed structure and ground state", "method": {"name": "optB88-vdW", "program": "VASP 6.6.1", "in_general": "The crystal is relaxed with density functional theory in VASP, a plane-wave PAW code, using optB88-vdW, a nonlocal van der Waals functional, with spin. DFT starts from a learned potential's guess (PET-MAD or PET-OMat) where that lies near the starting structure, and from the starting structure too where the guess goes far. A few collinear magnetic orders are tried wherever a moment survives, and the relaxation keeps the starting symmetry unless such an order lowers it. All this is at 0 K, for perfectly ordered crystals, without zero-point energy, spin–orbit coupling or a Hubbard U. VASP gives the energies, forces and stresses, and our own optimiser moves the atoms and the cell, with the stress corrected for the finite cutoff."}, "structure": {"cell": {"a": 3.982, "b": 11.3, "c": 4.22}, "sites": [["La", "4c", 0, 0.1389, 0.25], ["Rh", "4c", 0, 0.4097, 0.25]], "relaxed_in": "optB88-vdW", "starting_structure": "a calculated one from the Materials Project", "before_relaxation": {"space_group": "Cmcm", "cell": {"a": 3.965, "b": 11.485, "c": 4.148}, "sites": [["La", "4c", 0, 0.1386, 0.25], ["Rh", "4c", 0, 0.4116, 0.25]]}}, "values": {"volume_Å3_per_atom": 23.73, "density_g_per_cm3": 8.46, "formation_energy_eV_per_atom": -0.8, "band_gap_eV": 0.0, "magnetic_order": "none"}, "notes_on_the_results": {"notes": ["Relaxed LaRh: space group Cmcm, 4 atoms in the primitive cell, 23.73 Å³ per atom, 8.46 g/cm³", "Neighbours: La has 7 Rh (4 at 2.95, 1 at 3.06 and 2 at 3.27 Å) and 8 La (2 at 3.78, 4 at 3.84 and 2 at 3.98 Å). Rh has 2 Rh at 2.94 Å and 7 La (4 at 2.95, 1 at 3.06 and 2 at 3.27 Å).", "Formation energy: −0.800 eV per atom, from double hcp La (space group P6_3/mmc) and fcc Rh (space group Fm-3m).", "Magnetism: no moments. No lower state came from starting with parallel spins.", "Band gap (optB88-vdW): none, so it is a metal. The density of states at the Fermi level, averaged over about 0.1 eV, is 0.37 per eV per atom."]}, "run_times": {"this_calculation": ["VASP, optB88-vdW single point, 3 runs (4 atoms, light settings): from 36 s (240 k-points) to 83 s (240 k-points, spin-polarised) on 16 vCPUs (AMD EPYC), summing to 2.6 min.", "The learned potential PET-OMat, finite-difference Hessian to precondition DFT's relaxation, 2 runs (4 atoms): 8 to 9 s each on 4 vCPUs (Intel Xeon).", "VASP, optB88-vdW relaxation, 2 runs (4 atoms): 2.3 min (200 k-points, 4 steps) and 5.7 min (1,200 k-points, 3 steps) on 16 vCPUs.", "VASP, optB88-vdW single point with band energies (4 atoms, 480 k-points, bands at 238 k-points): 1.9 min on 16 vCPUs (Intel Xeon).", "Together these used 3.4 vCPU-hours."]}}